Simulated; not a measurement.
{"conductor": "Cu (fcc)", "grain_boundary": "asymmetric 35.4° boundary (1 -4 1)/(-11 -4 5) (Σ27)", "guest": "C", "series": ["One C atom in each repeat of the asymmetric 35.4° boundary (1 -4 1)/(-11 -4 5) (Σ27) of Cu (fcc)"], "method_of_the_energies": "Plane-wave PAW DFT in our DFT code, at 0 K, without vibrations or spin–orbit coupling. The periodic cell has 230 atoms, and two boundaries about 16 Å apart, which an inversion makes alike. r²SCAN relaxed its atoms (to 0.015 eV/Å, on a coarser mesh, and without the program's test for saddles) and its third vector. The energies are single points on a mesh of 24 k-points in the whole zone, in a single layer along the normal, with a Gaussian smearing of 0.15 eV extrapolated to none, and with the search for lower electronic states on. Those in PBEsol and RPBE are on r²SCAN's structures, scaled evenly to each method's own bulk volume. The plane waves fade out smoothly around 540 eV in r²SCAN, 510 eV in PBEsol and 510 eV in RPBE. The segregation energy is the cost of moving the guest to the boundary from the perfect crystal, so a negative one favours the boundary. In the perfect crystal the guest has the lowest of 2 forms that r²SCAN relaxed, in holes that a learned potential proposed or in an atom's place. That cell is fixed, and has 144 sites and 78 k-points. Any of the host's atoms that are gained or lost count at the bulk's energy. The clean boundary has the same cutoffs and k-points.", "method_of_the_resistance": "Landauer transmission at zero bias between two semi-infinite perfect crystals, from plane-wave PAW DFT in our DFT code, in r²SCAN, PBEsol and LAK (the meta-GGA of Lebeda, Aschebrock and Kümmel), all on one structure. The junction's potential comes from a slab of 332 atoms, with about 15 Å or more of each crystal, k-points that span 38 Å or more, a Gaussian smearing of 0.1 eV and no search for lower electronic states. Each crystal's potential comes from a bulk run of its own. The plane waves fade out smoothly around 540 eV in r²SCAN, 510 eV in PBEsol and 570 eV in LAK. The conductance per area, G, is averaged over the electrons' energies at 300 K, with the atoms at rest, and is summed over 72 inequivalent k-points in r²SCAN, on a fixed mesh of 14×10. With G₁ and G₂ the perfect crystals' ballistic conductances, the specific resistance is 1/G − (1/G₁ + 1/G₂)/2, a formula that takes the arriving electrons' directions to be randomised. 1 fΩ m² is 10⁻¹⁵ Ω m². The junction is one boundary of the periodic cell, cut midway to the next on each side, and not relaxed again. The program's second, refined self-consistent run was left out.", "structure_found_by": "The clean boundary is the lowest that r²SCAN relaxed after a search on learned potentials. The learned potential PET-MAD relaxed one C atom in each of 158 of the boundary's holes, which gave 65 unlike sites that lie within 4 Å of its plane and beside a disturbed atom. This series takes that potential's three lowest, and others spread evenly over its ranks. This one was number 10 from the lowest, and r²SCAN relaxed it, with no annealing. The guests repeat with the cell.", "tests": "For three lone O and C atoms at such boundaries in Ru and Cu, finer meshes at the boundary changed the segregation energy by at most 0.025 eV (2.5%). A finer sum over k-points, with 15 Å of each crystal in place of 11, changed the added resistance by at most 3% of itself. Thicker grains weren't tested with a guest. Without one, grains about 1.7 times as thick changed the resistance by 7% in MoSi2, by 4% in Cu and by under 2% in seven other conductors. On 15 ordered grain boundaries in 11 conductors, 25 Å of each crystal in the slab changed the resistance by at most 0.5%. As a second code, SIESTA with TBtrans repeated 21 of our smaller general boundaries and faults in PBEsol, on the same structures and by the same formula. Of those, 9 had guests, and all were drawn at random. Our DFT code's whole resistance differed from SIESTA's by a median 0.9%, and by at most 19%.", "lab_check": "We found no usable measurement of what a known amount of an impurity adds to a boundary's resistance. On elemental metals' clean boundaries this method missed its lab check, as in earlier studies, since real polycrystals resisted up to several times as much. These energies haven't been compared with measurements.", "geometry": {"chosen": "At random, from the boundaries with unlike planes on the two sides that fit a small periodic cell, are turned by over 15° and lie over 10° from a symmetric one, leaving out those near Σ3 to Σ11. It stands for a general boundary, but isn't a draw from a real film's.", "lower grain": {"plane": "(1 -4 1)", "along_x": "[1 0 -1]"}, "upper grain": {"plane": "(-11 -4 5)", "along_x": "[1 -4 -1]"}, "disorientation_deg": 35.4, "that_smallest_equivalent_rotation's_axis_from_the_boundary's_normal_deg": 18, "sigma": 27, "largest_strain_of_either_grain_in_the_plane_percent": 0.0, "r²SCAN_lattice_constants_A": [3.576, 3.576, 3.576]}, "guests_per_nm2": 1.23, "segregation_energy_eV": {"r²SCAN": -0.79, "PBEsol": -0.79, "RPBE": -0.58}, "resistance": {"r²SCAN": {"specific_resistance_fOhm_m2": 0.309, "conductance_per_fOhm_m2": 0.8382, "perfect_crystal's_ballistic_conductance_per_fOhm_m2": 1.13, "percent_of_channels_reflected": 25.9, "percent_that_must_reflect_for_want_of_a_channel_at_the_same_wavevector_of_this_cell": 3.0, "change_in_the_resistance_on_every_other_k_point_percent": 0.7}, "PBEsol": {"specific_resistance_fOhm_m2": 0.305, "conductance_per_fOhm_m2": 0.8426, "perfect_crystal's_ballistic_conductance_per_fOhm_m2": 1.13, "percent_of_channels_reflected": 25.7, "percent_that_must_reflect_for_want_of_a_channel_at_the_same_wavevector_of_this_cell": 3.0, "change_in_the_resistance_on_every_other_k_point_percent": 0.6}, "LAK": {"specific_resistance_fOhm_m2": 0.321, "conductance_per_fOhm_m2": 0.8286, "perfect_crystal's_ballistic_conductance_per_fOhm_m2": 1.13, "percent_of_channels_reflected": 26.6, "percent_that_must_reflect_for_want_of_a_channel_at_the_same_wavevector_of_this_cell": 3.0, "change_in_the_resistance_on_every_other_k_point_percent": 0.9}}, "its_range_across_methods_as_percent_of_their_mean": 5.2, "resistivity_that_one_such_boundary_across_a_line_every_10_nm_would_add_uOhm_cm": {"r²SCAN": 3.09, "PBEsol": 3.05, "LAK": 3.21}, "the_clean_boundary": {"r²SCAN_energy_J_m2": 1.03, "specific_resistance_fOhm_m2": {"r²SCAN": 0.167, "PBEsol": 0.168, "LAK": 0.171}}, "added_resistance": {"fOhm_m2": {"r²SCAN": 0.142, "PBEsol": 0.137, "LAK": 0.15}, "as_percent_of_the_clean": {"r²SCAN": 84.8, "PBEsol": 81.6, "LAK": 87.4}, "agreement": "Every method has the resistance rise.", "fOhm_m2_on_every_other_k_point": {"r²SCAN": 0.145, "PBEsol": 0.14, "LAK": 0.153}}, "the_boundary": {"about": "In r²SCAN, against the perfect crystal with as many atoms. An atom is disturbed if its dozen or so nearest neighbours lie, as a root mean square, over 0.25 Å from their places on either side. Those counts, the distances and the holes are of the host's atoms alone. A guest's neighbours reach to 1.25 times its shortest bond to another element, allowing for the atoms' sizes.", "guests": [{"height_over_the_boundary's_plane_A": 0.8, "neighbours_A": [["Cu", 1.9], ["Cu", 1.9], ["Cu", 1.99], ["Cu", 1.99], ["Cu", 2.01], ["Cu", 2.06]], "Voronoi_volume_A3": 8.0, "Bader_charge_e": -1.0}], "the_guest_in_the_bulk": {"sort": "an added atom", "neighbours_A": [["Cu", 1.9], ["Cu", 1.91], ["Cu", 1.91], ["Cu", 1.91], ["Cu", 1.91], ["Cu", 1.91]], "Voronoi_volume_A3": 6.9, "Bader_charge_e": -1.01}, "farthest_that_a_host_atom_moved_A": 0.38, "with_the_guests": {"repeat's_area_A2": 81.4, "excess_volume_A3_per_A2": 0.33, "disturbed_atoms_per_nm2": 46.7, "thickness_of_their_layer_A": 6.3, "change_in_pairs_within_3.05_A_per_nm2": {"Cu–Cu": -11.1}, "shortest_distances_A": {"Cu–Cu": {"here": 2.31, "in_the_bulk": 2.53}}, "roomiest_hole's_distance_to_its_atoms_A": {"here": 1.95, "in_the_bulk": 1.79}}, "clean": {"repeat's_area_A2": 81.4, "excess_volume_A3_per_A2": 0.3, "disturbed_atoms_per_nm2": 46.7, "thickness_of_their_layer_A": 6.3, "change_in_pairs_within_3.05_A_per_nm2": {"Cu–Cu": -11.1}, "shortest_distances_A": {"Cu–Cu": {"here": 2.29, "in_the_bulk": 2.53}}, "roomiest_hole's_distance_to_its_atoms_A": {"here": 1.98, "in_the_bulk": 1.79}}}, "structure": {"repeat_in_the_plane_A": [[7.5851, 0.0, 0.0], [2.5284, 10.727, 0.0]], "lower_crystal": {"fills_the_heights_below_A": -0.211, "vectors_A": [[-2.5284, 0.0, 0.0], [0.0, -10.727, 0.0], [1.2642, -4.1716, 0.4214]], "atoms_A": [["Cu", 3.793, 10.727, 0.0]]}, "atoms_between_A": [["Cu", 1.27, -0.003, -0.007], ["Cu", 3.793, 0.0, 0.0], ["Cu", 6.315, 0.003, 0.007], ["Cu", 7.564, 6.564, 0.439], ["Cu", 2.519, 6.568, 0.444], ["Cu", 5.043, 6.568, 0.453], ["Cu", 3.817, 2.363, 0.806], ["Cu", 1.304, 2.368, 0.813], ["Cu", 6.346, 2.37, 0.818], ["Cu", 2.495, 8.943, 1.302], ["Cu", 7.557, 8.957, 1.31], ["Cu", 5.02, 8.947, 1.319], ["Cu", 1.274, 4.753, 1.644], ["Cu", 3.804, 4.745, 1.647], ["Cu", 6.332, 4.756, 1.654], ["Cu", 7.625, 0.574, 2.079], ["Cu", 5.064, 0.587, 2.102], ["Cu", 2.554, 0.567, 2.126], ["Cu", 8.808, 7.158, 2.521], ["Cu", 6.303, 7.176, 2.56], ["Cu", 3.765, 7.136, 2.571], ["Cu", 7.64, 2.977, 2.898], ["Cu", 5.057, 2.958, 2.923], ["Cu", 2.586, 2.923, 2.949], ["Cu", 3.702, 9.502, 3.449], ["Cu", 6.303, 9.54, 3.458], ["Cu", 8.785, 9.549, 3.488], ["Cu", 2.515, 5.263, 3.717], ["Cu", 5.082, 5.353, 3.718], ["Cu", 7.598, 5.382, 3.762], ["Cu", 6.433, 1.181, 4.097], ["Cu", 1.336, 1.153, 4.213], ["Cu", 3.901, 1.134, 4.279], ["Cu", 2.366, 7.675, 4.605], ["Cu", 5.062, 7.77, 4.692], ["Cu", 7.528, 7.734, 4.723], ["Cu", 6.318, 3.648, 4.898], ["Cu", 1.266, 3.449, 5.026], ["Cu", 3.79, 3.477, 5.209], ["Cu", 4.943, 10.114, 5.495], ["Cu", 3.818, 5.963, 5.619], ["Cu", 10.003, 10.313, 5.694], ["Cu", 8.879, 5.638, 5.862], ["Cu", 7.516, 10.066, 5.873], ["Cu", 6.405, 5.969, 6.02], ["Cu", 5.588, 1.758, 6.165], ["Cu", 3.486, 8.29, 6.571], ["Cu", 0.914, 1.699, 6.609], ["Cu", 3.265, 1.343, 6.653], ["Cu", 8.408, 7.616, 7.091], ["Cu", 7.045, 3.579, 7.131], ["Cu", 5.936, 8.56, 7.147], ["Cu", 4.776, 4.623, 7.29], ["Cu", 2.366, 3.658, 7.459], ["Cu", 2.787, 6.155, 7.679], ["C", 7.708, 9.267, 7.713], ["Cu", 4.069, 10.361, 7.797], ["Cu", 6.806, 0.962, 8.054], ["Cu", 4.732, 2.492, 8.252], ["Cu", 8.155, 5.34, 8.299], ["Cu", 5.996, 6.48, 8.443], ["Cu", 9.501, 9.317, 8.586], ["Cu", 4.556, 0.081, 8.638], ["Cu", 4.052, 7.961, 8.809], ["Cu", 2.594, 1.55, 9.022], ["Cu", 8.145, 2.828, 9.151], ["Cu", 6.099, 4.202, 9.392], ["Cu", 7.261, 8.377, 9.513], ["Cu", 4.006, 5.536, 9.582], ["Cu", 1.823, 7.039, 9.669], ["Cu", 5.21, 9.79, 9.914], ["Cu", 0.585, 0.419, 10.026], ["Cu", 6.046, 1.818, 10.218], ["Cu", 1.831, 4.602, 10.355], ["Cu", 3.918, 3.23, 10.378], ["Cu", 7.322, 6.014, 10.59], ["Cu", 5.269, 7.371, 10.79], ["Cu", 8.544, 10.148, 10.882], ["Cu", 3.094, 8.8, 10.897], ["Cu", 3.926, 0.838, 11.086], ["Cu", 1.814, 2.231, 11.294], ["Cu", 7.338, 3.608, 11.454], ["Cu", 5.235, 4.989, 11.636], ["Cu", 3.095, 6.401, 11.721], ["Cu", 8.541, 7.81, 11.833], ["Cu", 6.481, 9.175, 11.963], ["Cu", 4.374, 10.568, 12.143], ["Cu", 7.31, 1.204, 12.268], ["Cu", 5.207, 2.61, 12.43], ["Cu", 3.074, 4.022, 12.555], ["Cu", 8.575, 5.404, 12.685], ["Cu", 6.482, 6.787, 12.872], ["Cu", 4.367, 8.185, 12.989], ["Cu", 9.822, 9.57, 13.094], ["Cu", 5.197, 0.223, 13.205], ["Cu", 3.1, 1.627, 13.379], ["Cu", 0.987, 3.007, 13.552], ["Cu", 6.48, 4.398, 13.702], ["Cu", 4.355, 5.804, 13.831], ["Cu", 2.239, 7.195, 13.952], ["Cu", 7.724, 8.581, 14.1], ["Cu", 5.631, 9.964, 14.235], ["Cu", 0.993, 0.622, 14.374], ["Cu", 6.467, 2.011, 14.516], ["Cu", 4.356, 3.415, 14.653], ["Cu", 2.244, 4.805, 14.8], ["Cu", 7.731, 6.192, 14.957], ["Cu", 5.622, 7.585, 15.099], ["Cu", 3.511, 8.974, 15.221], ["Cu", 8.99, 10.361, 15.348], ["Cu", 4.358, 1.022, 15.482], ["Cu", 2.254, 2.412, 15.638], ["Cu", 7.731, 3.804, 15.797], ["Cu", 5.621, 5.199, 15.935], ["Cu", 3.506, 6.594, 16.07], ["Cu", 8.985, 7.981, 16.208], ["Cu", 6.884, 9.368, 16.347]], "upper_crystal": {"fills_the_heights_above_A": 16.417, "vectors_A": [[7.5851, 0.0, 0.0], [2.5284, 10.727, 0.0], [-2.107, 1.3905, 0.1405]], "atoms_A": [["Cu", 4.356, -1.359, 16.347]]}}, "run_times": ["relaxations of the guest in the boundary's holes, on the learned potential PET-MAD (230 atoms): 795 s on 32 vCPUs (Intel Xeon).", "r²SCAN relaxation of the boundary with its guest, in our DFT code (230 atoms): 16 s on one H200.", "r²SCAN single points of the grains' perfect crystals, in our DFT code, 2 runs (1 atoms): 10 to 14 s each on one H200.", "r²SCAN relaxation of the clean boundary, in our DFT code (228 atoms): 11 s on one H200.", "relaxations of the guest in the perfect crystal's holes, on the learned potential PET-MAD (145 atoms): 98 s on 32 vCPUs (AMD EPYC).", "r²SCAN relaxation of the guest in the perfect crystal, in our DFT code, 2 runs (144 to 145 atoms): 13 to 19 s each on one H200.", "r²SCAN single point of the perfect supercell, in our DFT code (144 atoms): 45 s on 16 vCPUs (AMD EPYC).", "r²SCAN single point of the guest in the perfect crystal, in our DFT code (145 atoms): 86 s on one H200.", "r²SCAN single point of the perfect supercell, in our DFT code (144 atoms): 127 s on one H200.", "PBEsol relaxation of the bulk, in our DFT code (1 atoms): 6 s on 16 vCPUs (AMD EPYC).", "PBEsol single point of the guest in the perfect crystal, in our DFT code (145 atoms): 51 s on one H200.", "PBEsol single point of the perfect supercell, in our DFT code (144 atoms): 35 s on one H200.", "RPBE relaxation of the bulk, in our DFT code (1 atoms): 6 s on 16 vCPUs (AMD EPYC).", "RPBE single point of the guest in the perfect crystal, in our DFT code (145 atoms): 93 s on one H200.", "RPBE single point of the perfect supercell, in our DFT code (144 atoms): 41 s on one H200.", "r²SCAN single point of the bicrystal with its guests, in our DFT code (230 atoms): 87 s on one H200.", "PBEsol single point of the bicrystal with its guests, in our DFT code (230 atoms): 38 s on one H200.", "PBEsol single points of the grains' perfect crystals, in our DFT code (1 atoms): 10 s on one H200.", "RPBE single point of the bicrystal with its guests, in our DFT code (230 atoms): 46 s on one H200.", "RPBE single points of the grains' perfect crystals, in our DFT code (1 atoms): 10 s on one H200.", "r²SCAN single point of the bicrystal, in our DFT code (228 atoms): 74 s on one H200.", "PBEsol single point of the bicrystal, in our DFT code (228 atoms): 44 s on one H200.", "RPBE single point of the bicrystal, in our DFT code (228 atoms): 41 s on one H200.", "r²SCAN transmission in our DFT code, 2 runs (331 to 332 atoms): 187 to 204 s each on one H200.", "PBEsol transmission in our DFT code, 2 runs (331 to 332 atoms): 165 to 182 s each on one H200.", "LAK transmission in our DFT code, 2 runs (331 to 332 atoms): 230 to 236 s each on one H200.", "r²SCAN relaxation of the boundary with its guests taken out again, in our DFT code (228 atoms): 14 s on one H200."]}